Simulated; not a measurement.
{"formula": "Zr5Pb3Si", "space_group": "P6_3/mcm", "property": "relaxed structure and formation energy", "method": {"name": "r²SCAN", "program": "our DFT code", "known_error": "On alloys and other crystals with few anions or none in our tests, it missed measured formation enthalpies by 0.05 eV per atom and volumes by 1.5% on average. Its competing phases and elements may have used one too. Put on one zero, their energies agreed within 0.13 meV per atom in nine of ten, but about one magnetic run in fifty ended in another state."}, "notes": ["A learned potential took the relaxation's first steps, and DFT finished it. No distortion of lower symmetry was looked for, except any that an order of spins or orbitals brings, so the crystal may be unstable against one.", "The values with spin–orbit coupling rest on a further run, with no atom moved. All the others leave it out. In our tests on six compounds, our DFT code and VASP differed by 0.01 eV per atom on average in the coupling's effect on the formation energy.", "The hull is built from a list of measured and predicted phases of these elements, in the same method. Most of those were relaxed by a learned potential and then loosely by DFT, which in a few left the potential's cell as it was.", "In our tests the cohesive energies of 22 transition metals missed by 0.4 eV per atom on average, and a compound carries its elements' errors in proportion.", "Without spin–orbit coupling, which lowers free atoms of Tl, Pb, Bi and Po, the cohesive energy is too high.", "The states at the Fermi level are averaged over about 0.1 eV.", "A label such as Zr1 counts that element's sites, in the structure's order.", "The formation energy is relative to ω-Zr (lower in r²SCAN than its usual form), fcc Pb and diamond Si.", "Our list of phases has no other structure of this formula, so none was compared."], "values": {"formation_energy_eV_per_atom": -0.57, "energy_above_hull_meV_per_atom": 0, "cohesive_energy_eV_per_atom": 5.19, "band_gap_eV": 0.0, "states_at_fermi_level_per_eV_per_atom": 0.58, "unenhanced_sommerfeld_coefficient_mJ_per_K2_per_mol_of_atoms": 1.38, "density_g_per_cm3": 9.26, "volume_Å3_per_atom": 22.02, "magnetic_order": "none", "formation_energy_with_spin_orbit_eV_per_atom": -0.58, "band_gap_with_spin_orbit_eV": 0.0, "states_at_fermi_level_with_spin_orbit_per_eV_per_atom": 0.59, "dimensions_of_bonding": 3, "is_polar": false, "nearest_neighbours_Å": {"Zr–Si": 2.68, "Zr–Zr": 2.97, "Zr–Pb": 3.04}, "neighbours": {"Zr1": "8 Zr (2 at 2.97 and 6 at 3.64 Å) and 6 Pb at 3.08 Å", "Zr2": "2 Si at 2.68 Å (67° apart), 5 Pb (2 at 3.04, 1 at 3.08 and 2 at 3.21 Å) and 8 Zr (4 at 3.64 and 4 at 3.72 Å)", "Pb": "9 Zr (2 at 3.04, 5 at 3.08 and 2 at 3.21 Å) and 2 Pb at 3.50 Å", "Si": "6 Zr at 2.68 Å and 2 Si at 2.97 Å"}, "shortest_distances_of_other_pairs_Å": {"Pb–Si": 3.77}, "lowest_mixture_of_other_formulas": [{"formula": "Zr5Pb4", "space_group": "P6_3/mcm", "share_of_atoms": 0.7, "formation_energy_eV_per_atom": -0.385, "structure_is_by_analogy": true}, {"formula": "Zr3Si2", "space_group": "P4/mbm", "share_of_atoms": 0.278, "formation_energy_eV_per_atom": -0.928, "structure_is_from": "the Materials Project"}, {"formula": "Pb", "share_of_atoms": 0.022}], "energy_above_that_mixture_meV_per_atom": -43}, "structure": {"cell": {"a": 8.78, "c": 5.939}, "sites": [["Zr", "4d", "1/3", "2/3", 0], ["Zr", "6g", 0.2543, 0, 0.25], ["Pb", "6g", 0.6054, 0, 0.25], ["Si", "2b", 0, 0, 0]], "relaxed_in": "r²SCAN", "before_relaxation": {"source": "a calculated one from the Materials Project", "space_group": "P6_3/mcm", "cell": {"a": 8.782, "c": 5.94}, "sites": [["Zr", "4d", "1/3", "2/3", 0], ["Zr", "6g", 0.2546, 0, 0.25], ["Pb", "6g", 0.6056, 0, 0.25], ["Si", "2b", 0, 0, 0]]}}, "notes_on_the_results": {"notes": ["The relaxed crystal is itself among the listed phases, one from the Materials Project, and the Materials Project or the COD lists a sample in its space group.", "No lower state came from starting with parallel or opposed spins."]}, "run_times": {"relaxation_and_ground_state": ["The learned potential PET-MAD, first guess at the structure, which DFT may not use (18 atoms): 8 s on 4 vCPUs (AMD EPYC).", "Our DFT code, r²SCAN single point, 7 runs (18 atoms): from 13 s (96 k-points, light settings) to 39 s (96 k-points, spin-polarised, light settings) on 4 vCPUs (AMD EPYC), summing to 3.3 min.", "Our DFT code, r²SCAN single point, 4 runs: from 14 s (18 atoms, 324 k-points) to 86 s (36 atoms, 48 k-points, spin-polarised, light settings) on 16 vCPUs (AMD EPYC), summing to 3.0 min.", "Our DFT code, r²SCAN relaxation, 2 runs (18 atoms): 13 s (175 k-points, 5 steps) and 18 s (324 k-points, 4 steps) on 16 vCPUs (AMD EPYC).", "Our DFT code, r²SCAN single point with band energies (18 atoms, 175 k-points, bands at 78 k-points): 20 s on 16 vCPUs (AMD EPYC).", "Our DFT code, r²SCAN single point with density of states (18 atoms, 80 k-points, 640-point k-mesh for the density of states): 15 s on 16 vCPUs (AMD EPYC).", "Our DFT code, r²SCAN+SOC single point with density of states (18 atoms, 80 k-points, 640-point k-mesh for the density of states): 41 s on 16 vCPUs (AMD EPYC).", "Together these used 90 vCPU-minutes."]}}